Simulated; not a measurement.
{"formula": "Sr(BF4)3", "space_group": "P6_3/m", "property": "electric field gradients and quadrupole couplings", "method": {"name": "r²SCAN", "program": "dft", "known_error": "In our tests on 74 crystals, none a known magnet or with a U, 83 quadrupole couplings lay typically 10% from the measured ones, but small ones can be far off, and in four salts with nearly degenerate d orbitals Fe's Mössbauer splittings were mostly 1.6 to 3 times too large."}, "notes": ["The gradients are for atoms at rest. Vzz is the tensor's principal value of largest size. A coupling is the size of eQVzz/h, for the isotope's tabulated quadrupole moment Q (Stone, IAEA, INDC(NDS)-0833, 2021). A site's number counts its element's sites in the structure's order.", "The gradients are those of the magnetic state, whose order, uneven filling of the orbitals or slight distortion can give a site a gradient or an asymmetry that the structure's symmetry forbids. Where it makes a site's atoms differ, the largest is given. An NQR line leaves out the hyperfine field of that order, which would split it.", "The remaining notes are on the crystal's structure and ground state.", "Without a U, r²SCAN can turn an insulating oxide or halide with moments into a metal.", "r²SCAN can give a metal moments that are too large, or that the real one lacks, and can choose the wrong order."], "caution": "Some of these results are doubtful; see the notes after them.", "values": {"sites": {"Sr": {"Vzz_1e21_V_per_m2": -1.26, "asymmetry": 0.0, "isotope": "87Sr", "quadrupole_coupling_size_MHz": 9.28, "highest_NQR_line_MHz": 1.55}, "B": {"Vzz_1e21_V_per_m2": -0.25, "asymmetry": 0.58, "Vzz_axis": "at right angles to c", "isotope": "11B", "quadrupole_coupling_size_MHz": 0.247, "highest_NQR_line_MHz": 0.13}, "F1": {"Vzz_1e21_V_per_m2": 15.2, "asymmetry": 0.05}, "F2": {"Vzz_1e21_V_per_m2": -12.7, "asymmetry": 0.57}, "F3": {"Vzz_1e21_V_per_m2": 13.5, "asymmetry": 0.45}}}, "structure": {"cell": {"a": 9.129, "c": 6.111}, "sites": [["Sr", "2c", "1/3", "2/3", 0.25], ["B", "6h", 0.3926, 0.099, 0.25], ["F", "6h", 0.021, 0.4657, 0.25], ["F", "6h", 0.2182, 0.023, 0.25], ["F", "12i", 0.2016, 0.7457, 0.5629]], "relaxed_in": "r²SCAN", "starting_structure": "a calculated one from the Alexandria database"}, "ground_state": {"method": "r²SCAN", "program": "dft", "energy_above_hull_meV_per_atom": 53, "magnetic_order": "ferromagnetic", "kind_of_order_is_decided_in_this_method": false}, "notes_on_the_results": {"notes": ["By Löwdin's projections, B's p orbital along the axis of Vzz holds 0.50 electrons, and the two across it 0.50 each on average. These counts move charge from anions to cations, so they compare only between sites with like neighbours, and to about 0.03 electron. In our tests an imbalance of under 0.2 electron followed the gradient poorly.", "At Sr, F1, F2 and F3, a coarser mesh of k-points may change the gradient by up to a quarter, or by 0.04 × 10²¹ V/m² where it is small.", "The remaining notes are on the crystal's structure and ground state.", "The magnetic order is undecided, since a rougher run with opposed spins, which are slight within the atomic spheres, ended near or below parallel spins and wasn't followed up.", "The ground state's Fermi level lies less than 0.1 eV below a gap of about 9.5 eV, with 2 holes between them for every 32 atoms."]}, "run_times": {"this_property": ["r²SCAN single point with electric field gradients, 2 runs (32 atoms, spin-polarised): 30 s (175 k-points) and 51 s (324 k-points) on 16 vCPUs (AMD EPYC).", "r²SCAN single point (32 atoms, 288 k-points, spin-polarised): 49 s on 16 vCPUs (AMD EPYC).", "Together these used 35 vCPU-minutes."]}}